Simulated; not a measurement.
{"formula": "YFeGe", "space_group": "I4/mmm", "property": "Bader charges", "method": {"name": "r²SCAN, with Bader's analysis of the density", "program": "our DFT code", "known_error": "In our tests on over 100 crystals, our DFT code's and VASP's mean charges of an element differed by 0.01 e in the median, and by about 0.3 e at most, in perchlorates, where our DFT code's match a calculation with all the electrons."}, "notes": ["A Bader charge is not an oxidation state: in a salt it's usually smaller, and in an alloy it also counts how the atoms share the space.", "Our own script averages the atoms' charges, and gives any maximum of the density on a bond between two like atoms of a non-metal or metalloid to those atoms.", "Electrons between the atoms, as in an electride, count as an atom's unless the density has a maximum there.", "The remaining notes are on the crystal's structure and ground state.", "r²SCAN puts the magnetic metals Cr, Fe and Co too low in energy beside many of their compounds, so one that has been made can seem unstable, most of all where that element is among its competing phases.", "r²SCAN can give a metal moments that are too large, or that the real one lacks, and can choose the wrong order."], "structure": {"cell": {"a": 3.951, "c": 14.582}, "sites": [["Y", "4e", 0, 0, 0.1675], ["Fe", "4c", 0, 0.5, 0], ["Ge", "4e", 0, 0, 0.3889]], "relaxed_in": "r²SCAN", "starting_structure": "a calculated one from the Alexandria database"}, "values": {"mean_charges_e": {"Y": 1.51, "Fe": 0.04, "Ge": -1.55}, "mean_basin_volumes_Å3": {"Y": 16.9, "Fe": 14.5, "Ge": 25.5}}, "ground_state": {"method": "r²SCAN", "program": "our DFT code", "energy_above_hull_meV_per_atom": 125, "magnetic_order": "ferromagnetic"}, "notes_on_the_results": {"notes": ["The remaining notes are on the crystal's structure and ground state.", "Another structure of this formula, one built by analogy with a form of ScFeGe, in space group P-62m, lies 18 meV per atom below the crystal."]}, "run_times": {"this_property": ["Our DFT code, r²SCAN single point with Bader charges (6 atoms, 800 k-points, spin-polarised): 65 s on 4 vCPUs (Intel Xeon)."]}}